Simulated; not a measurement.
{"title": "Diffusion of Y through ZrSi₂, by Zr vacancies", "series": ["Guests in ZrSi₂, on the Zr site", "Y in silicides, on a metal's site"], "method": "Plane-wave PAW DFT in our DFT code, in a neutral periodic cell of the ideal crystal, of fixed size, at 0 K, with no zero-point energy or spin–orbit coupling. The learned potential PET-MAD-S 1.6 proposed starting structures, and gives none of the values. r²SCAN relaxed them with quicker settings: a 2×2×2 k-mesh, a smearing of 0.2 eV, coarser grids, larger cores for a host's late metals, and plane waves that fade out around 390 eV. r²SCAN's energies are single points at those structures, on a 5×5×5 mesh (interpolated from a coarser one) with that cutoff at 390 eV and a search for lower electronic and magnetic states, and are extrapolated from a smearing of 0.1 eV to none. PBEsol, RPBE and optB86b-vdW gave single points on the coarse mesh, with spin only where r²SCAN has moments and with those structures stretched to each one's own lattice, and take r²SCAN's correction for the mesh.", "search": "The potential found 22 forms and tried 123 paths between them. r²SCAN then made 33 relaxations, screened the saddles that could matter by single points, and made 27 climbing-image elastic bands, from bent starts. No saddle's vibrations were calculated. The search allows one vacancy, within 6.6 Å of the guest, and at most one host atom on a wrong site, so it leaves out clusters of vacancies. This is diffusion through the perfect lattice, while in a real film grain boundaries are often much faster.", "definitions": "The migration barrier is the highest saddle of the lowest path found on which the guest can travel without end, over the defect's lowest form. The pair has to travel as a whole, so the vacancy must also get round the guest, or leave it and come back. A binding energy is positive where the two attract. The activation energies are the highest saddle over the lone guest on its site, with and without the cost of making the vacancy, and hold at low temperature while few guests are paired. But where a vacancy costs less than the binding energy, most guests on these sites are paired in equilibrium, so the one with equilibrium vacancies counts from the pair, and equals the migration barrier. Clusters aren't allowed for. A guest that prefers another sort of site has to pay that difference too. A removed host atom goes to a reservoir at either of two limits. Each is where the host meets that pure element (hexagonal close-packed Zr; diamond-cubic Si) or, if that comes first, where the other element's vacancies cost nothing. Each method has its own limits, which are named as in r²SCAN. These are outer bounds, which ignore antisites, the host's other compounds and any that the guest would form. A relaxation volume is by how much the defect would swell the crystal at a fixed shape (which the bulk modulus also assumes), and directions are on the conventional cell's three axes.", "known_errors": "Against measurements, the main method's activation energies with equilibrium vacancies, taken at a pure element's chemical potential or midway between the two and not at these records' narrower limits, were 51% off on average (2.25 eV, and at worst 101% too high, for Mo in MoSi₂) for 10 cases in TiC, ZrC, NbC, NiAl, MoSi₂, TiSi₂, CoSi₂ and TiN, and 9 were too high. That misses our mark for the values. The other functionals erred alike. The cell's size and the search's limits explain a part. The rest, which wasn't tested, is probably that real samples are off stoichiometry, and diffuse by clusters of defects or along boundaries. So diffusion in a real film may be many decades faster. The barrier wasn't checked apart from the other terms. In tests, a final mesh 1.6 times as dense moved 9 barriers by 0.01 eV on average (0.4% of their size, and 0.03 eV at most), and 21 vacancies' formation energies by 0.03 eV on average (1.4% of their size, and 0.13 eV at most). Cells of twice the size moved 14 barriers by 0.09 eV on average (3.0% of their size, and 0.39 eV at most), and 12 vacancies' formation energies by 0.07 eV on average (2.3% of their size, and 0.29 eV at most). VASP in our DFT code's place moved 7 barriers by 0.01 eV on average (0.3% of their size, and 0.02 eV at most), and 4 vacancies' formation energies by 0.01 eV on average (0.3% of their size, and 0.02 eV at most). The search can miss a lower path or form. Of 53 routes that a test searched again, twice as hard and with other potentials, 4 ended with a saddle or a resting form over 0.1 eV lower, and 2 with one that much higher, by up to 23% of the barrier. Binding energies are less sure in proportion. The denser mesh moved 7 of them by 0.03 eV on average (9% of their size, and 0.06 eV at most), and the larger cells moved 10 by 0.04 eV (10%, and 0.14 eV at most).", "host": {"name": "ZrSi₂", "structure": "ZrSi₂ type (C49)", "space_group": "Cmcm (63)", "r²SCAN lattice constants, Å": [3.688, 14.868, 3.666], "r²SCAN bulk modulus, GPa": 133, "supercell": "120 sites, at least 13.93 Å from their images", "formation energy, eV per atom": {"r²SCAN": -0.66, "PBEsol": -0.76, "RPBE": -0.63, "optB86b-vdW": -0.67}, "r²SCAN mean Bader charges, e": {"Zr": 1.44, "Si": -0.72}, "r²SCAN chemical potentials, in eV from the pure elements'": {"Zr-rich (where Si vacancies cost nothing)": {"Zr": -0.4, "Si": -0.79}, "Si-rich": {"Zr": -1.99, "Si": 0.0}}}, "values": {"migration barrier, eV": {"r²SCAN": 4.95, "PBEsol": 5.25, "RPBE": 4.76, "optB86b-vdW": 5.15}, "vacancy's formation energy, eV": {"against pure Zr": {"r²SCAN": 3.59, "PBEsol": 3.58, "RPBE": 3.28, "optB86b-vdW": 3.44}, "Zr-rich (where Si vacancies cost nothing)": {"r²SCAN": 3.19, "PBEsol": 3.58, "RPBE": 3.05, "optB86b-vdW": 3.44}, "Si-rich": {"r²SCAN": 1.6, "PBEsol": 1.3, "RPBE": 1.39, "optB86b-vdW": 1.43}}, "activation energy with equilibrium vacancies, eV": {"Zr-rich (where Si vacancies cost nothing)": {"r²SCAN": 8.15, "PBEsol": 8.84, "RPBE": 7.83, "optB86b-vdW": 8.61}, "Si-rich": {"r²SCAN": 6.56, "PBEsol": 6.56, "RPBE": 6.17, "optB86b-vdW": 6.6}}, "binding energy of the lowest pair, eV": {"r²SCAN": -0.01, "PBEsol": -0.01, "RPBE": -0.02, "optB86b-vdW": -0.02}, "activation energy at a fixed concentration of vacancies, eV": {"r²SCAN": 4.96, "PBEsol": 5.26, "RPBE": 4.78, "optB86b-vdW": 5.17}, "r²SCAN binding energy of a pair 6.34 Å apart, eV": -0.01, "the path's highest hop that moves the guest": {"in which": "the guest moves 2.47 Å, an atom of Si moves 1.96 Å and an atom of Si moves 1.74 Å", "its top over the lowest pair, eV": {"r²SCAN": 4.95, "PBEsol": 5.25, "RPBE": 4.76, "optB86b-vdW": 5.15}}, "directions": "That barrier is for travel within the (0 1 0) plane or any equivalent. A vacancy that goes further than 6.6 Å from the guest wasn't tried, and might open more directions at that barrier.", "migration barrier in all three dimensions (an upper bound), eV": {"r²SCAN": 5.61, "PBEsol": 5.79, "RPBE": 5.29, "optB86b-vdW": 5.65}, "agreement": "r²SCAN, PBEsol, RPBE and optB86b-vdW put the migration barrier from 4.76 to 5.25 eV, a spread of 10% of r²SCAN's value."}, "rates": {"about": "Each is log₁₀ of a rate in s⁻¹, as ν exp(−E/kT) with that functional's energy. ν is 5.6 THz, the frequency in a sine-shaped well of the limiting hop's r²SCAN height, length and mass. That leaves out the entropy and the number of equivalent hops, which can add two or more decades, and an error of 0.1 eV is 0.75 decades at 400 °C.", "one pair's passages over the highest saddle": {"100 °C": {"r²SCAN": -54.1, "PBEsol": -58.1, "RPBE": -51.6, "optB86b-vdW": -56.9}, "400 °C": {"r²SCAN": -24.3, "PBEsol": -26.6, "RPBE": -22.9, "optB86b-vdW": -25.8}, "800 °C": {"r²SCAN": -10.5, "PBEsol": -11.9, "RPBE": -9.6, "optB86b-vdW": -11.5}}}, "the lowest form, in r²SCAN": {"form": "The guest is on a site of Zr, 0.04 Å from its centre. Empty site: Zr (6.3 Å from the guest).", "guest's nearest atoms' distances, Å": {"Si": [2.78, 2.78, 2.81, 2.81, 2.88, 2.88, 2.88, 2.9, 2.99, 2.99], "Zr": [3.61]}, "guest's Bader charge, e": 1.49, "guest's Bader volume, Å³": 13.7, "guest's moment, μB": 0.0, "relaxation volume, Å³": -0.6, "atoms around the guest (x y z from it, Å)": "Si 1.88 0.81 -1.88; Si -1.88 0.81 -1.88; Si 1.89 0.90 1.88; Si -1.89 0.90 1.88; Si 0.00 -2.21 1.85; Si 1.86 -2.20 -0.02; Si -1.86 -2.20 -0.02; Si 0.00 -2.21 -1.88; Si -1.87 2.32 -0.03; Si 1.87 2.32 -0.03"}, "the highest saddle, in r²SCAN": {"on a hop in which": "the guest moves 2.47 Å, an atom of Si moves 1.96 Å and an atom of Si moves 1.74 Å", "guest's nearest atoms' distances, Å": {"Si": [2.75, 2.78, 2.8, 2.81, 2.85, 3.04, 3.49], "Zr": [3.36]}, "guest's Bader charge, e": 1.61, "guest's Bader volume, Å³": 16.0, "guest's moment, μB": 0.0, "relaxation volume, Å³": 14.8, "atoms around the guest (x y z from it, Å)": "Si 1.54 -0.25 2.26; Si -2.45 -1.11 0.69; Si 1.50 1.99 -1.26; Si -0.24 -1.69 -2.23; Si -0.63 -1.10 2.55; Si -2.11 1.83 -1.21; Zr -0.34 1.12 -3.15; Si 1.42 2.11 2.39"}, "path": {"about": "Energies here are r²SCAN's with the quicker settings, over form A, which is the lowest with the final ones. These hops can be repeated without end, and each round advances the guest by 1.84 Å along [1 0 0] on average.", "forms": {"A": {"energy, eV": 0.0, "form": "The guest is on a site of Zr, 0.04 Å from its centre. Empty site: Zr (6.3 Å from the guest)."}, "B": {"energy, eV": 0.02, "form": "The guest is on a site of Zr, 0.02 Å from its centre. Empty site: Zr (5.0 Å from the guest)."}, "C": {"energy, eV": 4.04, "form": "The guest lies off the sites, 1.3 Å from the nearest. Empty or shared sites: Si (1.3 Å from the guest), Si (1.3 Å from the guest), Zr (2.5 Å from the guest), Zr (2.5 Å from the guest). An atom of Si (2.8 Å from the guest) lies off the sites, 2.3 Å from an atom of Si. An atom of Si (2.8 Å from the guest) lies off the sites, 2.3 Å from an atom of Si."}, "D": {"energy, eV": 4.09, "form": "The guest is on a site of Zr, 0.04 Å from its centre. Empty or shared sites: Si (2.8 Å from the guest), Zr (5.0 Å from the guest), Zr (5.0 Å from the guest). An atom of Si (2.8 Å from the guest) lies off the sites, 2.29 Å from an atom of Si. An atom of Zr (3.7 Å from the guest) lies off the sites, 2.65 Å from an atom of Si."}}, "hops": [{"from": "B", "to": "C", "in which": "the guest moves 2.47 Å, an atom of Si moves 1.96 Å and an atom of Si moves 1.74 Å", "top, eV": 4.85}, {"from": "C", "to": "B", "in which": "the guest moves 2.47 Å, an atom of Si moves 1.96 Å and an atom of Si moves 1.74 Å", "top, eV": 4.85}, {"from": "B", "to": "D", "in which": "an atom of Zr moves 2.35 Å and an atom of Si moves 1.98 Å", "top, eV": 4.84}, {"from": "D", "to": "B", "in which": "an atom of Zr moves 1.98 Å and an atom of Si moves 1.88 Å", "top, eV": 4.29}]}, "run_times": ["r²SCAN relaxation of the perfect supercell, in our DFT code (120 atoms): 83 s on 16 vCPUs (AMD EPYC).", "r²SCAN single points at the full cutoff, on the fine mesh with a search for lower electronic states, and on the coarse mesh, in our DFT code, 10 runs (119 to 120 atoms): 25 to 34 s each on one H100.", "single points in PBEsol, RPBE, optB86b-vdW, in our DFT code, 4 runs (119 to 120 atoms): 9 to 41 s each on one H100.", "relaxations of a reference crystal or molecule in each functional, in our DFT code, 8 runs (2 to 8 atoms): 5 to 55 s each on 8 vCPUs (AMD EPYC, Intel Xeon).", "a search for forms and paths with the learned potential PET-MAD-S 1.6, which only proposes structures (119 atoms): 2,445 s on 8 vCPUs (AMD EPYC).", "a stretch of the search for the lowest path, which is many r²SCAN relaxations and elastic bands, in our DFT code (119 atoms): 530 s on one H100.", "a search for single sites' forms with the learned potential PET-MAD-S 1.6, which only proposes structures, 2 runs (119 to 120 atoms): 66 to 249 s each on 4 vCPUs (AMD EPYC, Intel Xeon).", "r²SCAN relaxations of one site, in our DFT code, 2 runs (119 to 120 atoms): 63 to 412 s each on 8 vCPUs (AMD EPYC, AMD EPYC 9755)."]}